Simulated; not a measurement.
{"formula": "Tl2RuCl6", "space_group": "I4/mmm", "property": "Mössbauer parameters", "of": {"nucleus": "99Ru"}, "method": {"name": "r²SCAN+rVV10", "program": "dft", "known_error": "In our tests its isomer shifts missed 11 measured ones by 0.06 mm/s on average, of a range of 1.9."}, "notes": ["The parameters are for atoms at rest. Velocities are for the γ ray of 89.4 keV. The coupling is eQVzz, for the excited level's tabulated quadrupole moment Q of +231 mb (Stone, IAEA, INDC(NDS)-0833, 2021).", "The hyperfine field rests on the calculated magnetic order, leaves out its orbital and dipolar parts, which can be as large, and isn't given as a value. In our tests on two oxides, with parallel spins, it was 0.9 and 2.9 times the measured one.", "The isomer shift is against Ru metal, from the density at the nucleus by a straight line that is fitted to the measured shifts of 11 sites. Four of those are complex ions, which we calculated in salts of our own choice. We haven't compared this nucleus's calculated couplings with measured ones.", "Spin–orbit coupling is left out, which can move the gradients at and beside Tl. In our tests it moved some heavy elements' by next to nothing, and Bi's in Bi₂Se₃ by over half.", "The gradients are those of the magnetic state, whose order, uneven filling of the orbitals or slight distortion can give a site a gradient or an asymmetry that the structure's symmetry forbids.", "The gradient at Ru depends on how its open d shell is filled, which spin–orbit coupling, left out here, can change. In our tests on four salts of Fe with nearly degenerate d orbitals, the splittings were mostly 1.6 to 3 times too large.", "The remaining notes are on the crystal's structure and ground state.", "Without a U, the gap in r²SCAN+rVV10 of a compound with moments on an open d shell can be several times too narrow.", "The magnetic orders were compared without spin–orbit coupling, which is strong on Ru, and can change which is lowest.", "r²SCAN+rVV10 can choose the wrong magnetic order, or give one to a crystal that really has none."], "caution": "The crystal's structure or ground state is in some doubt; see the notes after the results.", "structure": {"cell": {"a": 6.977, "c": 9.277}, "sites": [["Tl", "4d", 0, 0.5, 0.25], ["Ru", "2a", 0, 0, 0], ["Cl", "4e", 0, 0, 0.2476], ["Cl", "8h", 0.2378, 0.2378, 0]], "relaxed_in": "r²SCAN+rVV10", "starting_structure": "a calculated one, made by putting other elements into a structure from the Materials Project or the Crystallography Open Database and relaxing it with the learned potential PET-OMat"}, "values": {"sites": {"Ru": {"isomer_shift_mm_per_s": -0.37, "quadrupole_coupling_mm_per_s": 1.48, "Vzz_1e21_V_per_m2": 19.2, "asymmetry": 0, "Vzz_axis": "along c (towards a neighbouring Cl)", "contact_hyperfine_field_T": null}}}, "ground_state": {"method": "r²SCAN+rVV10", "program": "dft", "energy_above_hull_meV_per_atom": 0, "magnetic_order": "antiferromagnetic"}, "notes_on_the_results": {"notes": ["At Ru the calculation gives a contact hyperfine field of size 32.4 T.", "By Löwdin's projections, Ru's d orbitals hold 6.57 electrons, and dxy + dx²−y² − (dxz + dyz)/2 − dz² is +0.62, with z along the axis of Vzz. These counts move charge from anions to cations, so they compare only between sites with like neighbours, and to about 0.03 electron. A positive imbalance makes Vzz more positive, but uneven p orbitals, which aren't counted, often outweigh it.", "The remaining notes are on the crystal's structure and ground state.", "The crystal's relaxation began in space group Fm-3m with 9 atoms in the primitive cell, and didn't keep that symmetry.", "Against the structure on which the magnetic orders were first compared, the lowest one's relaxation strains the crystal by up to 3.7% and shifts atoms by up to 0.06 Å."]}, "run_times": {"this_property": ["r²SCAN+rVV10 single point with electric field gradients (18 atoms, 96 k-points, spin-polarised): 20 s on 16 vCPUs (AMD EPYC).", "r²SCAN+rVV10 single point (18 atoms, 96 k-points, spin-polarised): 22 s on 16 vCPUs (AMD EPYC).", "Together these used 11 vCPU-minutes."]}}